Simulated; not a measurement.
{"step": "cyclo[CH2CH2CH2CH2CH]* → cyclo[CH2CH2CH2CHCH]* + H*", "face": "Rh(211)", "about": "Part of a network of reactions for the thermal atomic layer deposition of Rh on itself. The slab was cut from the crystal at rev-vdW-DF2's lattice (a = 3.811 Å), and is 8.4 Å thick, with its lowest 50% of atoms held. It has (111) terraces three atoms wide, between (100) steps. In rev-vdW-DF2's tests of this slab with Cl, CO and an adatom, a finer k-mesh than the energies' moved an energy of adsorption by up to 0.02 eV (1.3%), a wider cell (where the site was the same) by 0.006 eV (0.4%), and more held layers by 0.03 eV (1.7%), where the percentages are of those energies' mean size. The clean slab has no moment in rev-vdW-DF2, but r²SCAN+rVV10 has a magnetic state that is 2 meV an atom lower, which isn't used.", "method": "Plane-wave PAW DFT in our DFT code. rev-vdW-DF2 made the structures and vibrations, from starts that learned potentials proposed, and r²SCAN+rVV10, optB88-vdW and RPBE are single points on those structures. optB88-vdW is close kin to rev-vdW-DF2, so their agreement shows little, and RPBE has no dispersion, so it binds large fragments too weakly. A star marks what is adsorbed. Each fragment is alone in its cell on a clean face, where a film that grows is crowded and rough. Energies are electronic, with no zero-point energy unless they say so. The slab is Rh72, with its lowest 36 atoms held, in a cell of 1.07 nm² by 25 Å, with a dipole correction. Its k-mesh is 2×2 shifted for structures and 3×3 for energies, which are extrapolated from a Gaussian smearing of 0.2 eV. Each energy had a search for lower electronic states. rev-vdW-DF2's also tested for a magnet, and the other methods have spin only where it found one. Wavenumbers are with the slab held still, so by the reduced mass the stretch of a bond to one of its atoms is too low, by up to about half where that atom is much the lighter. Reactants and products are each at their lowest found, and apart, from runs that aren't among those timed here. Atoms count as bonded within 1.22 times the sum of their covalent radii plus 0.1 Å, and hollows of different stacking aren't told apart.", "search": "The learned potential PET-MAD began 18 scans and 40 guesses with the bonds half made, and refined the lowest, which it also tried at 24 other places. Another learned potential climbed from 32 copies of the lowest tops. DFT tried 3 of the lowest paths, and a lower one may exist. Moves between sites and conformers are taken to be faster than the step. One calculator jumped between all these structures, which is the likely cause of any warning on its trajectory's energy.", "known_errors": ["Against 15 barriers of small molecules on Ru, Rh, Ir and NiAl, derived from measurements (three are those of functionals that match molecular beams, one of them RPBE), the mean absolute error was 0.41 eV (46% of the mean size) in rev-vdW-DF2, 0.50 (55%) in r²SCAN+rVV10, 0.35 (39%) in optB88-vdW and 0.16 (18%) in RPBE. On average rev-vdW-DF2 put the 7 from the gas 0.56 eV (77%) too low, the 5 splittings on the surface 0.29 eV (31%) too low and the 3 recombinations 0.28 eV (22%) too high. In rev-vdW-DF2, 29 differences between them of over 0.2 eV (0.87 on average) were 58% off, and 86% had the right sign. So rev-vdW-DF2 missed our pass mark (0.2 eV and 25%, with differences under 50% off and 85% right in sign). RPBE met it. Trends between faces are barely tested. No measured case had a halogen, a precursor or a large ligand, or was on Mo or a silicide.", "A random 162 steps were searched again on PET-MAD alone, about three times as hard and from another seed. In rev-vdW-DF2 its top was over 0.1 eV lower (about 14% of a typical barrier) in 24, and that much higher in 11. Only 10 of the lower ones were converged saddles that lead to the products, and those were at most 0.5 eV lower.", "As a test of the program alone, VASP made r²SCAN+rVV10 single points on the same structures for 1099 steps of smaller fragments without spin. Its barriers differed from our DFT code's by a mean 0.004 eV (0.6% of their mean size), and by at most 0.03."], "outcome": "The top is a saddle that was converged on DFT's forces, with a negative curvature along its mode. DFT relaxations from its two sides gave the structures before and after it. Those could stop at 0.05 eV/Å, so either may be a shelf and no true minimum.", "top_above_the_reactants_eV": {"rev-vdW-DF2": 0.05, "r²SCAN+rVV10": 0.05, "optB88-vdW": 0.07, "RPBE": 0.08, "range": "0.03 eV, of values near zero (0.02 eV without RPBE)"}, "reaction_energy_eV": {"rev-vdW-DF2": -0.53, "r²SCAN+rVV10": -0.58, "optB88-vdW": -0.55, "RPBE": -0.47, "range": "0.11 eV, 21% of their mean size (0.05 eV without RPBE)", "signs": "agree"}, "rates": {"about": "By transition-state theory, at kT/h over the highest in free energy of the top and the two sides, with no tunnelling, diffusion or count of equivalent paths. Where two fragments meet, a constant is per site, and is to be multiplied by both coverages. The adsorbate's atoms vibrate harmonically on a rigid slab, with imaginary modes and those under 50 cm⁻¹ raised to that, which understates the entropy of what is loosely bound.", "°C": [200, 300, 400], "forward": {"rev-vdW-DF2_zero_point_change_to_the_top_eV": -0.09, "rev-vdW-DF2_prefactor_over_the_top_at_300_°C_per_s": "6.8e+12", "log10_rate_constant_per_s": {"rev-vdW-DF2": [13.0, 13.1, 13.1], "r²SCAN+rVV10": [13.0, 13.1, 13.1], "optB88-vdW": [12.9, 12.9, 13.0], "RPBE": [12.8, 12.8, 12.9], "range": [0.2, 0.3, 0.2], "range_without_RPBE": [0.1, 0.2, 0.1]}}, "backward": {"rev-vdW-DF2_zero_point_change_to_the_top_eV": 0.01, "rev-vdW-DF2_prefactor_over_the_top_at_300_°C_per_s": "5.3e+12", "log10_rate_constant_per_s": {"rev-vdW-DF2": [6.2, 7.5, 8.3], "r²SCAN+rVV10": [5.7, 7.0, 7.9], "optB88-vdW": [6.0, 7.2, 8.0], "RPBE": [6.7, 7.8, 8.5], "range": [1.0, 0.8, 0.6], "range_without_RPBE": [0.5, 0.5, 0.4]}}}, "in_rev-vdW-DF2": {"apart": {"cyclo[CH2CH2CH2CH2CH]*": "C to 2 Rh; H to 1 Rh (×2); C to 1 Rh", "cyclo[CH2CH2CH2CHCH]*": "C to 2 Rh; C to 1 Rh", "H*": "H to 2 Rh"}, "along_the_path": {"before": {"eV_against_the_top_on_the_structures_mesh": -0.05, "parting_C3–H5_Å": 1.21, "bonded": "C to 2 Rh; H to 1 Rh (×2); C to 1 Rh"}, "top": {"eV_against_the_top_on_the_structures_mesh": 0.0, "parting_C3–H5_Å": 1.43, "bonded": "C to 2 Rh; C to 1 Rh; H to 1 Rh"}, "after": {"eV_against_the_top_on_the_structures_mesh": -0.43, "parting_C3–H5_Å": 2.44, "bonded": "C to 2 Rh; H to 1 Rh; C to 1 Rh; H to 3 Rh"}}, "at_the_top": {"bonds_to_the_slab_Å": {"C1–Rh(s)": [2.17, 2.32], "C3–Rh(s)": [2.22], "H5–Rh(s)": [1.7]}, "own_bonds_Å": {"C1–C3": 1.48, "C3–C6": 1.53, "C6–C9": 1.53, "C1–C12": 1.53, "C9–C12": 1.53}, "bader_charge_e": -0.06, "bader_charges_e": {"C1": -0.17, "C3": -0.08, "C6": 0.05, "C9": 0.03, "C12": 0.04}, "work_function_eV": {"clean": 5.15, "with_it": 4.34}, "d_band_centre_of_the_bonded_atoms_when_clean_eV": -1.6, "largest_move_of_a_slab_atom_Å": 0.11, "wavenumbers_cm-1": "679i 55 64 93 144 211 258 352 470 555 613 719 828 837 886 890 903 960 1000 1020 1043 1086 1125 1154 1174 1203 1228 1268 1291 1301 1407 1423 1432 1669 2584 2896 2904 2923 2932 2986 3003 3029", "structure_Å": "C1 0.00 0.00 1.79; H2 -1.11 0.07 1.99; C3 0.61 -1.24 2.31; H4 -0.05 -2.02 2.68; H5 1.32 -2.07 1.38; C6 1.81 -0.82 3.18; H7 1.44 -0.73 4.21; H8 2.63 -1.55 3.18; C9 2.20 0.55 2.62; H10 2.81 0.42 1.71; H11 2.78 1.16 3.33; C12 0.85 1.18 2.24; H13 0.94 1.98 1.48; H14 0.37 1.64 3.13; Rh(s) -1.44 0.52 0.04; Rh(s) 0.70 -1.17 0.09"}}, "run_times": ["a search for a fragment's poses with the learned potential PET-MAD (86 atoms): 879 s on 16 vCPUs (Intel Xeon).", "a search for a step's saddles with the learned potential PET-MAD (86 atoms): 1,085 s on 16 vCPUs (AMD EPYC).", "rev-vdW-DF2 search for a saddle and its ends in our DFT code, with the learned potential PET-MAD choosing the steps (86 atoms): 1,080 s on 16 vCPUs (Intel Xeon).", "rev-vdW-DF2 relaxation of a slab in our DFT code (72 atoms): 34 s on 16 vCPUs (AMD EPYC).", "rev-vdW-DF2 single point on a slab in our DFT code, with a search for lower electronic states, 3 runs (72 to 86 atoms): 25 to 489 s each on 16 vCPUs (AMD EPYC).", "r²SCAN+rVV10 single point on a slab in our DFT code, with a search for lower electronic states, 2 runs (72 to 86 atoms): 122 to 256 s each on 16 vCPUs (AMD EPYC, Intel Xeon).", "optB88-vdW single point on a slab in our DFT code, with a search for lower electronic states, 2 runs (72 to 86 atoms): 38 to 84 s each on 16 vCPUs (AMD EPYC, Intel Xeon).", "RPBE single point on a slab in our DFT code, with a search for lower electronic states, 2 runs (72 to 86 atoms): 29 to 40 s each on 16 vCPUs (AMD EPYC).", "searches for saddles and their ends with a learned potential, and not DFT (86 atoms): 6 s on one shared H100.", "rev-vdW-DF2 force constants of an adsorbate by finite differences in our DFT code, 3 runs (86 atoms): 529 to 1,801 s each on 16 vCPUs (AMD EPYC, Intel Xeon)."]}